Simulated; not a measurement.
{"formula": "Cs2Be2O3", "space_group": "P2_1/c", "property": "orbital make-up of the electronic states", "method": {"name": "r²SCAN, with Löwdin's projections of the states", "program": "our DFT code", "known_error": "In our tests on 61 crystals, our DFT code and VASP agreed within 0.05 eV on a centre and 1 point on a share nine times in ten, but another choice of orbitals often changes a share by 10 to 60% of itself, and typically moves a centre by 0.1 eV, or by 0.3 for an early metal's d and 0.7 for a metal's p."}, "notes": ["Our DFT code projects the states on free atoms' orbitals, made orthogonal by Löwdin's method, and our own script averages over energy, so counts and shares are approximate.", "A shell's centre is the mean energy of the middle 80% of its filled states, over all its element's atoms, and its marks are the means around their 10% and 90% points. Its count includes its share of the bonds, so a formally empty shell has one too.", "What a shell has below the lowest energy that is counted, as in the 2s bands of N, O and F, is left out, so its count can be short.", "Energies are from the valence-band top, and states are counted down to −12 eV, or −17 for Cs 5p. A shell may have gaps between its marks, so its centre is a mean and needn't be a level. Weight in a distant band can pull a mark far out, and the centre too.", "The shares of the highest filled and the lowest empty state are means over any states that are degenerate with them. Those within 0.3 eV can differ, since a flatter band nearby can outweigh that state.", "The empty d shell of Cs isn't projected on, so the other atoms' shares take in part of that weight.", "These states are calculated without spin–orbit coupling, which would split Cs 5p.", "The remaining notes are on the crystal's structure and ground state.", "The gap in r²SCAN is typically 20 to 30% too narrow, by our tests."], "caution": "Some of these results are doubtful; see the notes after them.", "values": {"filled_shells": {"Cs 5p": {"electrons_per_atom": 5.9, "centre_eV": -7.31, "lower_mark_eV": -7.9, "upper_mark_eV": -6.6}, "O 2p": {"electrons_per_atom": 5.2, "centre_eV": -1.49, "lower_mark_eV": -3.6, "upper_mark_eV": -0.2}}, "shares_within_0.3_eV_of_the_valence_band_top_percent": {"O 2p": 95, "the rest": 5}, "shares_within_0.3_eV_of_the_conduction_band_bottom_percent": {"O 2p": 2, "the rest": 98}, "shares_of_the_highest_filled_state_percent": {"O 2p": 98, "the rest": 2}, "shares_of_the_lowest_empty_state_percent": {"the rest": 100}}, "structure": {"cell": {"a": 4.967, "b": 9.46, "c": 6.77, "beta": 115.24}, "sites": [["Cs", "4e", 0.2299, 0.1542, 0.4326], ["Be", "4e", 0.3014, 0.5041, 0.5016], ["O", "2a", 0, 0, 0], ["O", "4e", 0.3943, 0.5477, 0.3151]], "relaxed_in": "r²SCAN", "starting_structure": "a calculated one, made by putting other elements into a structure from the Materials Project or the Crystallography Open Database and relaxing it with the learned potential PET-OMat"}, "ground_state": {"method": "r²SCAN", "program": "our DFT code", "energy_above_hull_meV_per_atom": 25, "magnetic_order": "none"}, "notes_on_the_results": {"notes": ["The highest energy at which Cs 5p holds most of the states is −6.67 eV, and the next band begins 2.45 eV above that.", "The rest of the states lies in shells that aren't named, such as most elements' outer s, or in no orbital, as between the atoms. At the conduction-band bottom it is so large that the named shells are a poor description. Most metals' empty p shells aren't projected on, so their neighbours' counts and shares take in part of that weight.", "The remaining notes are on the crystal's structure and ground state.", "The crystal lies 25 meV per atom above another structure of this formula, one built by analogy with a form of Rb₂Fe₂O₃, in space group Pnma."]}, "run_times": {"this_property": ["Our DFT code, r²SCAN single point with density of states (14 atoms, 72 k-points, 648-point k-mesh for the density of states): 35 s on 16 vCPUs (Intel Xeon)."]}}